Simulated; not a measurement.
{"material": "amorphous Ge₈Te₇₈Se₁₄", "nominal_atomic_percent": {"Ge": 8.0, "Se": 14.0, "Te": 78.0}, "how_its_cells_were_made": "A learned potential (a NEP) cooled 6 melts of about 100 atoms (starting temperature 1200 K) at 0.7 to 2.1 K/ps, under 0.3 GPa, and another, PET-MAD, annealed them. VASP, in r²SCAN+rVV10 without spin, then relaxed each glass's atoms and volume at 0 K. The melts were cooled under a load, which was chosen to bring six trial glasses near their measured densities. So fast a quench leaves more disorder than a real glass has, and the composition may really crystallise or unmix.", "cell": "Number 4 of 6. One cell's values scatter about the glass's.", "atoms_in_the_cell": {"Ge": 8, "Se": 14, "Te": 78}, "structure": {"method": "A learned potential's quench, last relaxed in r²SCAN+rVV10 by our DFT code.", "cubic_cell_side_angstrom": 15.116, "positions_angstrom": {"Ge": [[4.03, 12.35, 3.49], [0.01, 0.69, 14.36], [1.24, 13.43, 11.91], [2.96, 8.82, 3.1], [14.15, 11.88, 6.88], [12.52, 13.79, 11.16], [4.44, 12.29, 10.42], [1.65, 13.05, 8.38]], "Se": [[4.94, 5.18, 7.51], [3.66, 14.54, 4.28], [10.24, 10.98, 5.09], [2.54, 10.78, 4.45], [2.03, 14.63, 13.82], [3.96, 12.68, 8.12], [0.28, 11.14, 8.79], [13.93, 10.09, 5.37], [1.43, 14.81, 10.0], [14.2, 12.47, 12.25], [3.71, 12.31, 1.13], [9.36, 13.99, 3.19], [2.54, 11.43, 11.63], [0.96, 7.75, 3.88]], "Te": [[0.25, 8.29, 14.55], [7.04, 2.12, 2.69], [12.34, 11.44, 3.71], [7.63, 5.97, 10.19], [9.12, 8.37, 4.81], [11.78, 12.96, 7.31], [5.24, 14.39, 11.76], [8.14, 5.58, 4.78], [13.52, 5.91, 0.66], [3.16, 4.25, 4.09], [5.25, 7.67, 3.7], [8.05, 6.03, 13.09], [11.68, 0.61, 12.8], [2.1, 3.38, 11.92], [9.94, 3.84, 13.35], [3.66, 7.36, 12.02], [7.49, 11.7, 7.94], [3.3, 1.98, 7.62], [0.32, 2.21, 4.58], [13.16, 14.39, 0.39], [3.03, 8.71, 0.37], [6.06, 14.22, 0.69], [0.94, 5.3, 13.66], [8.56, 15.11, 9.42], [10.5, 8.95, 7.71], [3.12, 6.28, 6.12], [12.85, 3.18, 0.84], [11.52, 6.01, 7.45], [13.21, 5.86, 5.27], [13.01, 14.87, 8.84], [10.63, 3.33, 10.27], [11.29, 7.41, 3.19], [10.62, 7.9, 13.96], [3.33, 8.48, 9.45], [9.0, 15.09, 6.6], [7.87, 2.0, 13.71], [4.75, 1.86, 9.96], [4.49, 4.68, 11.08], [9.78, 5.34, 2.15], [6.47, 10.58, 10.25], [11.41, 2.8, 3.34], [6.04, 8.18, 1.03], [5.53, 2.34, 6.05], [9.91, 8.0, 10.34], [3.47, 5.72, 0.02], [1.12, 11.6, 1.01], [11.69, 3.1, 7.61], [10.4, 12.42, 1.38], [6.27, 8.6, 12.96], [12.18, 10.28, 14.54], [14.95, 13.63, 2.41], [13.44, 5.47, 11.78], [9.3, 2.72, 5.87], [8.73, 0.31, 1.09], [0.78, 5.36, 2.91], [14.21, 3.91, 9.27], [6.33, 12.53, 13.65], [8.98, 14.69, 12.57], [8.76, 9.98, 13.81], [6.18, 14.82, 5.43], [7.96, 2.73, 9.71], [12.09, 9.96, 10.04], [0.65, 2.29, 1.25], [14.47, 7.85, 10.81], [6.3, 9.92, 6.03], [1.19, 6.86, 8.87], [8.02, 10.42, 1.36], [7.01, 6.66, 7.27], [10.54, 12.11, 11.13], [6.58, 11.76, 3.99], [14.29, 1.93, 12.23], [6.74, 4.06, 0.83], [3.48, 1.65, 1.59], [13.09, 0.79, 4.51], [0.16, 4.13, 6.65], [13.84, 9.6, 1.52], [0.72, 13.71, 6.07], [4.29, 2.99, 14.42]]}}, "density": {"method": "The volume that VASP's r²SCAN+rVV10 gave after the learned potential's quench.", "known_error": "It was about 4% under the measured density in 32 chalcogenide glasses and films.", "g_per_cm3": 5.6}, "thermal_conductivity": {"method": "Calculated by the harmonic theory of Allen and Feldman, in r²SCAN+rVV10 without spin, by our plane-wave PAW DFT code. That relaxed the cell's atoms again at its volume, to 0.003 eV/Å, and found its force constants by perturbation theory, at 300 eV and Γ. They were interpolated to 4×4×4 wavevectors. The long-ranged forces of the Born charges are left out in this cell, where the filled and empty levels at that k-point, which may be a defect's, lie within 0.5 eV, and the levels there are smeared by 0.05 eV. A mode's diffusivity sums its couplings to the others by the heat flux, and we gave that sum's delta function a Gaussian's standard deviation of 0.27 meV, which is four spacings of the lower half of the modes. The modes have Bose–Einstein statistics, and the structure is frozen at every temperature. Anharmonicity, the long free paths of sound waves, any electrons' heat and a film's interfaces are left out.", "known_error": "It usually reads low, and it failed its check on changes. For about 35 chalcogenide glasses and films at room temperature, it gave a median of about 0.75 of the measured value, and 0.6 to 1.15 for eight in ten. Most bulk selenides read about 0.7, as did Ge₂Sb₂Te₅, the best-measured film, while one laboratory's films and two Te-rich glasses mostly read high. It followed the changes among bulk Ge–Ga–Se glasses, but among like tellurides it did worse than assuming none. Other temperatures are unchecked, and many such glasses soften or crystallise below 600 K.", "cautions": ["Some of these results are doubtful; see the notes after them."], "at_300_k_w_per_m_k": 0.148, "along_x_y_and_z_at_300_k_w_per_m_k": [0.153, 0.145, 0.146], "by_temperature_w_per_m_k": {"100 K": 0.14, "150 K": 0.145, "200 K": 0.147, "250 K": 0.148, "300 K": 0.148, "400 K": 0.149, "500 K": 0.149, "600 K": 0.149}, "notes_on_the_results": {"cautions": ["In this cell, some interpolated modes away from Γ are imaginary, and are left out."]}}, "notes_on_the_results": {"remarks": ["1 of the 6 melts showed Bragg peaks at first, and ended amorphous only when cooled again, faster."]}, "run_times": ["r²SCAN+rVV10 relaxation, perturbation theory and Allen–Feldman sums in our DFT code (100 atoms): 3,606 s on 16 vCPUs (AMD EPYC)."]}